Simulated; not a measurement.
{"formula": "RbCuCl3", "space_group": "C2/c", "property": "band gap", "method": {"name": "HSE06, without phonons or spin–orbit coupling", "program": "dft", "known_error": "In our tests on 44 magnetic insulators of 3d metals, HSE06 missed the measured gap, mostly an edge of absorption, by 0.7 eV on average, and was usually too wide."}, "notes": ["Whether the gap is direct is judged in the zone of the magnetic cell, which is twice as large as the crystal's primitive cell and folds its bands.", "Excitations within a partly filled d shell can absorb light far below this gap.", "The remaining notes are on the crystal's structure and ground state.", "A measured crystal that otherwise matches it is reported with a distortion to a lower symmetry, which the calculated one lacks.", "A real form can lie above another if it is made at high pressure or temperature. DFT can also misrank two forms, as r²SCAN puts rutile above anatase, and hcp Co above bcc.", "r²SCAN can choose the wrong magnetic order, or give one to a crystal that really has none."], "caution": "The crystal's structure or ground state is in some doubt; see the notes after the results.", "values": {"band_gap_eV": 2.76, "gap_type": "indirect", "least_direct_gap_eV": 2.8, "sizes_of_the_largest_moments_within_atomic_spheres_μB": {"Cu": 0.66, "Cl": 0.13}}, "structure": {"cell": {"a": 12.109, "b": 6.925, "c": 12.366, "beta": 91.57}, "sites": [["Rb", "8f", 0.1667, 0.4758, 0.3729], ["Cu", "4a", 0, 0, 0], ["Cu", "4e", 0, 0.9505, 0.25], ["Cl", "8f", 0.0729, 0.1923, 0.1403], ["Cl", "8f", 0.0844, 0.2793, 0.6474], ["Cl", "8f", 0.1621, 0.0207, 0.9111]], "relaxed_in": "r²SCAN", "starting_structure": "a measured one from the Crystallography Open Database"}, "ground_state": {"method": "r²SCAN", "program": "dft", "energy_above_hull_meV_per_atom": 9, "band_gap_eV": 1.04, "magnetic_order": "antiferromagnetic"}, "notes_on_the_results": {"notes": ["The remaining notes are on the crystal's structure and ground state.", "The crystal's relaxation began in space group C2 with 20 atoms in the primitive cell, and ended within 0.03 Å of the higher symmetry of space group C2/c.", "The crystal lies 9 meV per atom above another structure of this formula, one from the Materials Project in space group I4/mcm."]}, "run_times": {"this_property": ["HSE06 single point with band energies (40 atoms, 6 k-points, bands at 8 k-points, spin-polarised): 2.9 min on 32 vCPUs (AMD EPYC)."]}}